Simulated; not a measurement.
{"formula": "RbAuBr3", "space_group": "C2/m", "property": "Mössbauer parameters", "of": {"nucleus": "197Au"}, "method": {"name": "r²SCAN+rVV10", "program": "dft", "known_error": "Those of linear gold(I) were 11 to 38% too small, and those of square-planar gold(III) up to 1.9 mm/s off, most of all where the measured one is near zero."}, "notes": ["Spin–orbit coupling is left out, which can move the gradients at and beside Au. In our tests it moved some heavy elements' by next to nothing, and Bi's in Bi₂Se₃ by over half."], "caution": "The crystal's structure or ground state is in some doubt; see the notes after the results.", "structure": {"cell": {"a": 12.751, "b": 7.342, "c": 8.022, "beta": 120.32}, "sites": [["Rb", "4i", 0.2656, 0, 0.7676], ["Au", "2a", 0, 0, 0], ["Au", "2d", 0, 0.5, 0.5], ["Br", "4i", 0.279, 0, 0.3467], ["Br", "8j", 0.0308, 0.2382, 0.8082]], "relaxed_in": "r²SCAN+rVV10", "starting_structure": "a measured one from the Crystallography Open Database"}, "values": {"sites": {"Au1": {"isomer_shift_mm_per_s": null, "quadrupole_splitting_mm_per_s": 0.33, "Vzz_1e21_V_per_m2": 3.05, "asymmetry": 0.35, "Vzz_axis": "at 80° to its shortest bond (to Br)"}, "Au2": {"isomer_shift_mm_per_s": null, "quadrupole_splitting_mm_per_s": -3.34, "Vzz_1e21_V_per_m2": -31.4, "asymmetry": 0.1, "Vzz_axis": "towards a neighbouring Br"}}}, "ground_state": {"method": "r²SCAN+rVV10", "program": "dft", "energy_above_hull_meV_per_atom": 0, "magnetic_order": "none"}, "notes_on_the_results": {"notes": ["The parameters are for atoms at rest. Velocities are for the γ ray of 77.3 keV. The splitting has the sign of eQVzz, for the ground level's tabulated quadrupole moment Q of +547 mb (Stone, IAEA, INDC(NDS)-0833, 2021). A site's number counts its element's sites in the structure's order.", "At Au1 the isomer shift comes out as −0.05 mm/s.", "At Au2 the isomer shift comes out as −0.33 mm/s.", "By Löwdin's projections in the DFT code, Au1's d orbitals hold 9.44 electrons, and dxy + dx²−y² − (dxz + dyz)/2 − dz² is −0.38, with z along the axis of Vzz; Au2's d orbitals hold 9.64 electrons, and dxy + dx²−y² − (dxz + dyz)/2 − dz² is +0.21, with z along the axis of Vzz. These counts move charge from anions to cations, so they compare only between sites with like neighbours, and to about 0.03 electron. A positive imbalance makes Vzz more positive, but uneven p orbitals, which aren't counted, often outweigh it.", "The isomer shift is against a source in Pt, from the density at the nucleus by a straight line that is fitted to the measured shifts of 12 sites. It misses those by nearly a fifth of their range, so the shift isn't given as a value.", "The remaining notes are on the crystal's structure and ground state.", "In r²SCAN+rVV10, a gap as narrow as this crystal's is often half the real one, or less."]}, "run_times": {"this_property": ["r²SCAN+rVV10 single point with electric field gradients (10 atoms, 120 k-points): 24 s on 4 vCPUs (Intel Xeon).", "r²SCAN+rVV10 single point (10 atoms, 120 k-points): 11 s on 16 vCPUs (AMD EPYC).", "Together these used 4.5 vCPU-minutes."]}}